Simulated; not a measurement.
{"formula": "Y6TeO12", "space_group": "R-3", "property": "effective masses", "method": {"name": "r²SCAN without spin–orbit coupling or phonons, as the bare bands' conductivity masses, averaged over each edge's carriers at 300 K", "program": "The DFT code and BoltzTraP2 26.3.1"}, "notes": ["A carrier's mass is the harmonic mean over directions.", "The distance to the next band is the least at one k-point, among the states within 0.1 eV of the edge.", "Coordinates of k are in the reciprocal axes of the conventional cell.", "The remaining notes are on the crystal's structure and ground state.", "The gap in r²SCAN is typically 20 to 30% too narrow, by our tests."], "caution": "Some of these results are doubtful; see the notes after them.", "structure": {"cell": {"a": 9.784, "c": 9.334}, "sites": [["Y", "18f", 0.0415, 0.2532, 0.6441], ["Te", "3a", 0, 0, 0], ["O", "18f", 0.0318, 0.2241, 0.4011], ["O", "18f", 0.0408, 0.1849, 0.8888]], "relaxed_in": "r²SCAN", "starting_structure": "a calculated one from the Materials Project"}, "values": {"electron_mass_mₑ": 0.94, "electron_masses_by_direction_mₑ": {"in the ab plane": 0.84, "along c": 1.2}, "electron_density_of_states_mass_mₑ": 0.89, "effective_density_of_conduction_states_at_300_K_per_cm3": 2.1e+19, "conduction_bottom_at": "Γ", "distance_to_the_next_conduction_band_eV": 1.8, "hole_mass_mₑ": 4.4, "hole_masses_by_direction_mₑ": {"in the ab plane": 3.3, "along c": 12}, "hole_density_of_states_mass_mₑ": 12, "effective_density_of_valence_states_at_300_K_per_cm3": 1.1e+21, "valence_top_at": "near k = (0.46, −0.38, 0.26)", "distance_to_the_next_valence_band_eV": 0.0}, "ground_state": {"method": "r²SCAN", "program": "dft", "energy_above_hull_meV_per_atom": 0, "magnetic_order": "none"}, "notes_on_the_results": {"on_the_method": {"known_error": "We have no test on bands as narrow as its holes', whose masses depend strongly on the functional, and whose real carriers often hop as small polarons, while in our tests the electrons' masses of 12 semiconductors were 8% off HSE06's."}}, "run_times": {"this_property": ["r²SCAN single point with band energies, 5 runs (19 atoms, 54 k-points): from 5 s (bands at 46 k-points) to 28 s (bands at 320 k-points) on 16 vCPUs, summing to 72 s.", "r²SCAN single point with band energies (19 atoms, 54 k-points, bands at 1 k-point): 4 s on 4 vCPUs (AMD EPYC).", "BoltzTraP2, band interpolation and Boltzmann transport (19 atoms, 6 bands, 562 irreducible k-points): 7 s on 4 vCPUs (AMD EPYC).", "Together these used 20 vCPU-minutes."]}}